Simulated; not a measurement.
{"property": "adsorption energy", "adsorbate": "Cr(CO)6", "adsorbate_name": "hexacarbonylchromium", "adsorbate_formula": "C6CrO6", "surface": "Ru(0001), with a full layer of H in fcc hollows", "series": ["Adsorption of Cr(CO)6 on Ru(0001), changing how the surface is ended"], "definition": "The energy of the slab with one adsorbate, less those of the relaxed clean slab and the free adsorbate, so that a negative one means binding. It has no zero-point, thermal or spin–orbit term.", "method": "Plane-wave PAW DFT, with a dipole correction and Gaussian smearing of 0.2 eV, extrapolated to none. r²SCAN+rVV10 relaxed the slabs at a cutoff of 570 eV with a shifted 2×2 mesh, and their energies are single points with a shifted 3×3 mesh. rev-vdW-DF2 and vdW-DF2 each relaxed the lowest structure and its references again, with no search of its own (so a looser form may be lower in it) and with the slab scaled to its own lattice, at 510 eV (570 for vdW-DF2). The free adsorbate is in a box, at Γ with 0.01 eV of smearing, relaxed from a conformer that the learned potential OrbMol chose. The DFT code's cutoffs are the middle of a smooth edge, and its single points have its search for lower electronic states. The slab's runs have no spin, and that with the adsorbate was tested for a magnetic state.", "slab": "The slab was cut from the bulk crystal, with 4 atomic layers. The lowest 2 are held at the bulk's places. Its cell has 64 Ru and 16 H, and one adsorbate on one side, which is 0.99 per nm².", "search": "The learned potential PET-MAD with D3 and another learned potential proposed poses from 240 starts and 64 further moves. DFT took a few steps in 10 trials, and went on to relax 4. The search was for the whole molecule, and didn't look for its reactions, whose products may lie much lower. Starts were put in contact, so a barrier may lie between the gas and a structure here.", "known_errors": "This sort of face wasn't checked against measurements. On others r²SCAN+rVV10 mostly bound small adsorbates too strongly, with mean errors of 23% for atoms, radicals and CO on bare metals, 31% for other molecules there and 41% on bare conducting compounds. Against the RPA on its own structures, on Cu, Ru, Mo and TiN, r²SCAN+rVV10 bound molecules more strongly by 0.42 eV on average (44%, in 38 cases), and atoms and radicals by 0.45 eV (12%, in 17). rev-vdW-DF2 did so by 21% and 13%. In 70 random cases, two searches that were at least as thorough as this one differed by over 0.05 eV in five (by up to 1.2 eV, or about 50%), and in a sixth only one of them found a minimum with the molecule whole. So a lower structure is missed in a few per cent or more. In 25 cases, 1.3 to 2 times the area moved the energy by 0.02 eV on average (1%), and 0.19 at most. On ten metallic faces two more held layers moved CO's and O's energies by 0.06 eV on average (2%), and by 0.13 at most.", "adsorption_energy_eV": {"r²SCAN+rVV10": -0.45, "rev-vdW-DF2": -0.34, "vdW-DF2": -0.37}, "agreement": "The 3 functionals agree on the sign. They span 0.11 eV, or 24% of r²SCAN+rVV10's value.", "in_r²SCAN+rVV10": {"geometry": {"about": "A bond here is a distance within 0.4 Å of the sum of two covalent radii, or 0.3 Å with H.", "binding": "No atom of it is within bonding distance of the surface, and it has no ordinary hydrogen bond.", "pair_that_comes_nearest_to_a_bond_ang": {"adsorbate O to surface Ru": 3.54}, "height_of_its_lowest_O_over_the_outermost_Ru_ang": 3.54, "largest_move_in_the_slab_but_for_H_ang": {"Ru": 0.0}, "shortest_distance_to_its_periodic_images_ang": 6.68}, "parts_of_the_energy_eV": {"straining_the_slab": 0.0, "straining_the_adsorbate": 0.01, "joining_the_two_in_those_shapes": -0.46}, "rVV10's_term_within_the_whole_eV": -0.4, "bader_charges_e": {"net_on_the_adsorbate's_atoms": -0.04}, "dipole_of_the_free_adsorbate_debye": 0.0, "work_function_clean_and_covered_eV": [5.08, 5.0], "d_band_centre_of_the_clean_site_from_the_fermi_level_eV": {"Ru": -1.82}, "structure": {"about": "In Å, from the slab's nearest atom, with z along the outward normal.", "cell_ang": [[10.788, 0.0, 0.0], [-5.394, 9.343, 0.0], [0.0, 0.0, 28.0]], "adsorbate": ["Cr -1.34 0.79 4.15", "C 0.24 0.83 3.10", "O 1.22 0.85 2.51", "C -2.16 2.13 3.10", "O -2.66 2.97 2.51", "C -2.88 0.75 5.25", "O -3.81 0.73 5.91", "C -0.59 2.14 5.25", "O -0.14 2.95 5.91", "C -2.09 -0.60 3.10", "O -2.56 -1.46 2.51", "C -0.53 -0.54 5.25", "O -0.04 -1.33 5.90"], "nearest_atoms_of_the_slab": ["H 0.00 0.00 0.00", "H -1.32 2.33 0.00", "H -2.68 0.03 0.00", "H 1.36 2.36 0.00", "H -4.04 2.34 0.00", "H -1.32 -2.33 0.00", "H -4.04 -2.33 0.00", "H -2.68 4.69 0.00", "H 2.72 0.00 0.00", "Ru 1.36 0.79 -1.03", "Ru -2.68 -1.55 -1.03", "Ru -2.68 3.13 -1.03"]}}, "as_the_other_functionals_relaxed_it": {"rev-vdW-DF2": {"lattice_longer_by_percent": 0.5, "distance_from_its_O_to_Ru_ang": 3.65}, "vdW-DF2": {"lattice_longer_by_percent": 3.6, "distance_from_its_O_to_Ru_ang": 3.71}}, "orbital_levels_from_the_vacuum_eV": {"about": "An empty level within 1.2 eV of the vacuum is left out.", "r²SCAN+rVV10": {"free_adsorbate": {"highest_filled": -6.6, "lowest_empty": -2.26}}}, "runs_below": "They are those on the slab with its adsorbate, and any that ran out of memory. The references' had like inputs, and are left out with their warnings. The first steps were stopped after six on purpose, which the DFT code can call a failure.", "run_times": ["relaxations with a learned potential, and not DFT (93 atoms): 36 s on one shared H100.", "search for poses with the learned potential PET-MAD-S 1.6.0 and D3 (93 atoms): 1,097 s on 16 vCPUs (AMD EPYC).", "r²SCAN+rVV10 first steps from several poses in the DFT code, 3 runs (93 atoms): 480 to 2,634 s each on 8 vCPUs (AMD EPYC, Intel Xeon).", "r²SCAN+rVV10 relaxation, 4 runs (93 atoms): 189 to 303 s each on 8 vCPUs (Intel Xeon).", "r²SCAN+rVV10 single point (93 atoms): 1,718 s on 16 vCPUs (Intel Xeon).", "r²SCAN+rVV10 single point, 3 runs (93 atoms): 393 to 1,618 s each on 8 vCPUs (AMD EPYC, Intel Xeon).", "rev-vdW-DF2 relaxation (93 atoms): 1,179 s on 8 vCPUs (Intel Xeon).", "rev-vdW-DF2 single point (93 atoms): 150 s on 8 vCPUs (AMD EPYC).", "vdW-DF2 relaxation (93 atoms): 330 s on 8 vCPUs (AMD EPYC).", "vdW-DF2 single point (93 atoms): 431 s on 8 vCPUs (Intel Xeon)."]}